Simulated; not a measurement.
{"formula": "Sc2TiRh5B2", "space_group": "P4/mbm", "property": "pair of antisites", "of": {"defect": "Sc and Ti on each other's sites", "charge": 0}, "method": {"name": "r²SCAN supercell, relaxed in a fixed cell", "program": "dft", "known_error": "It wasn't checked against measurement; in our tests larger cells changed it by up to 0.52 eV, and may change it by more where the two atoms aren't neighbours or leave their sites."}, "notes": ["Two nearby atoms of unlike elements, from among B, Rh, Sc and Ti, were exchanged in a supercell of 60 atoms that repeats every 9.3 Å, and all atoms were relaxed in the fixed cell.", "An element's sites are numbered in the order in which the structure lists them."], "structure": {"cell": {"a": 9.279, "c": 3.109}, "sites": [["Sc", "4g", 0.1743, 0.6743, 0], ["Ti", "2a", 0, 0, 0], ["Rh", "2c", 0, 0.5, 0.5], ["Rh", "8j", 0.0712, 0.2175, 0.5], ["B", "4g", 0.3773, 0.8773, 0]], "relaxed_in": "r²SCAN", "starting_structure": "a calculated one from the Materials Cloud three-dimensional crystals database, as copied in the data set Massive Atomic Diversity"}, "values": {"energy_to_exchange_two_nearby_atoms_eV": 0.72}, "ground_state": {"method": "r²SCAN", "program": "dft", "energy_above_hull_meV_per_atom": 0, "magnetic_order": "none"}, "notes_on_the_results": {"notes": ["The cheapest pair that stays exchanged is Sc–Ti (3.43 Å), whose exchange takes 0.72 eV.", "The mean distance to the atoms that were nearest to each site goes from 2.84 to 2.82 Å with Ti on Sc's site (10 Rh and 3 B, which end at 2.62 to 2.95 Å) and from 2.63 to 2.68 Å with Sc on Ti's site (8 Rh).", "A learned potential (PET-OMat) gave DFT its first guesses, and found no other low minimum by pushing the atoms around this pair, leaving aside any in which it goes back. Also relaxed: B–Sc (4.18 Å), 4.32 eV higher. B–Sc (2.80 Å) and B–Sc (2.66 Å) don't count, since on relaxing one of the two atoms goes back to its own site. Further pairs were relaxed only with that potential, which puts Rh2–Ti (2.63 Å), B–Rh2 (2.20 Å), B–Rh1 (2.24 Å) and 6 more higher, though it can misrank them."]}, "run_times": {"this_property": ["The learned potential PET-OMat, relaxations of a supercell with an antisite pair, 2 runs (60 atoms): 31 s (11 defect positions) and 56 s (2 defect positions) on 16 vCPUs (Intel Xeon).", "r²SCAN relaxation in a fixed cell, 6 runs (60 atoms, 3×3×3 k-mesh): from 29 s (4 steps) to 5.5 min (22 steps) on 16 vCPUs, summing to 15 min.", "r²SCAN single point, 11 runs: from 11 s (20 atoms, 600 k-points) to 6.7 min (60 atoms, 200 k-points) on 16 vCPUs, summing to 25 min.", "r²SCAN single point (20 atoms, 81 k-points): 7 s on 4 vCPUs (AMD EPYC).", "Together these used 11 vCPU-hours.", "Its runs, timed or not, include those on the perfect crystal."]}}